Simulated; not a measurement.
{"subject": "Diffusion of one Co adatom at a close-packed step of fcc Co(100)", "series": ["Adatoms at a close-packed step of fcc Co(100), in which the adatom changes", "Co adatoms at a close-packed step of metals' fcc (100) faces, in which the substrate's metal changes", "Metals' own adatoms at a close-packed step of metals' fcc (100) faces, in which the metal changes"], "substrate": "The cell has Co₈₀ and one adatom, in 10.06 × 11.52 Å at 84°, and is 23.1 Å high. It was cut from the fcc crystal (a = 3.557 Å in RPBE), with close-packed rows along x, and its lowest 40 atoms are held. The slab is the vicinal (9 1 1) face, whose straight steps have no kinks and lie only four or five rows apart. In RPBE the slab's moments of over 0.3 μB are all parallel. The clean slab was relaxed in each semilocal method, also from one random shake, which found nothing lower by over 0.02 eV. No other reconstruction was tried, whatever the real face does.", "method": {"RPBE": "Plane-wave PAW in the DFT code, with a cutoff of 420 eV (the middle of a smooth one), 3 × 3 k-points centred on Γ, Gaussian smearing of 0.15 eV extrapolated to zero, and a dipole correction. Spin is collinear, with a free moment. Each site and saddle is converged to 0.03 eV/Å on DFT's own forces, and each saddle's DFT curvature along its path is negative or nearly zero, unless a doubt says otherwise. Forces had an SCF tolerance of 1e-6 eV an atom, which is looser than the default. Each energy had the default, and the program's search for lower electronic states. In a magnetic slab that search keeps the order of the slab's moments.", "r²SCAN+rVV10": "Converged in the same way at its own lattice constant (-1.5%), with a cutoff of 510 eV. Its points began at RPBE's, and it had no search of its own for other sites or paths.", "search": "The learned potential PET-OMat-S v1.0.0, corrected to this case's 35 RPBE points, proposed the structures. From 19 unlike places it found 4 sites and traced 6 paths between sites, and 1 exchange with one surface atom, of which DFT followed the lowest if it came within about 0.6 eV of the hops. Every energy here is DFT's, but which sites a saddle joins, and the stability of each point in other directions, rest on that corrected potential.", "left_out": "The energies have no zero-point or thermal part, and no spin–orbit coupling. The cell is neutral, and the surface has no defects but those named."}, "known_errors": ["Against 5 measured barriers along steps, r²SCAN+rVV10's median error is 35% (0.27 eV), and against 10 measured Ehrlich–Schwoebel barriers it is 0.15 eV (120% of their mean size), with 0.68 eV the worst. PBEsol's are 39% and 136%, and RPBE's 30% and 98%. Always guessing the median measured value would err by 18% and 0.05 eV (44%), so both miss our marks. It was noticed afterwards that one measured descent probably counts from a trap at the step's brink. Counted so, r²SCAN+rVV10's median error falls to 0.10 eV (85%), which still misses. Real steps have kinks, at which descent can be easier. On flat faces, mostly of metals, r²SCAN+rVV10's barriers have a median error of 26% against 87 measurements, which misses our mark of 20%.", "Against 26 measured adsorption energies of metal atoms, nearly all on metals, r²SCAN+rVV10's median error is 26% (0.53 eV; always guessing the measured median gives 15%), and it binds too strongly in 21. That misses our mark of 10%.", "A harder search from other starts, begun on another potential, was made for 7 random cases of this sort (1 slower one had not ended, and may do worse). It changed none of 27 barriers by over 0.03 eV, and 1 more had a value in only one of the searches. Rearranged structures are only met by chance, and it met one over 0.1 eV below the usual search's lowest in none of those cases.", "In 4 random cases at steps, one more layer with a finer k-mesh and more vacuum changed barriers by a mean of 0.02 eV (4% of their mean size) and at most 0.05 eV, and adsorption energies by a mean of 0.01 eV (1% or less of their mean size) and at most 0.01 eV. It changed one case's Ehrlich–Schwoebel barriers by more, from +0.09 to -0.06 eV by a hop, and from -0.07 to -0.16 by exchange. Wider terraces weren't tried. "], "meanings": "An adsorption energy is from the clean slab and the free atom, and is negative where the atom binds. The terrace's hop runs along the step, between the first and second rows behind the edge's own. A barrier for descending counts from the lowest site at the brink, or from the terrace's if the brink has none. An Ehrlich–Schwoebel barrier is the descent's saddle less that of the terrace's hop. In an exchange the adatom takes the place of an atom of the edge, and pushes it out to the step's foot. Exchange on the terrace and along the foot isn't covered, though on some (100) faces it is the terrace's easier move.", "energies_eV": {"barrier for hopping on the terrace": {"RPBE": 0.691, "r²SCAN+rVV10": 0.634}, "barrier for hopping along the step's foot": {"RPBE": 0.347, "r²SCAN+rVV10": 0.347}, "barrier for descending by a hop": {"RPBE": 1.062, "r²SCAN+rVV10": 0.904}, "Ehrlich–Schwoebel barrier, by a hop": {"RPBE": 0.412, "r²SCAN+rVV10": 0.289}, "barrier for descending by exchange": {"RPBE": 0.776, "r²SCAN+rVV10": 0.737}, "Ehrlich–Schwoebel barrier, by exchange": {"RPBE": 0.126, "r²SCAN+rVV10": 0.123}, "energy at the step's foot, from the terrace": {"RPBE": -0.285, "r²SCAN+rVV10": -0.616}, "adsorption energy at the step's foot": {"RPBE": -4.015, "r²SCAN+rVV10": -4.561}}, "rates_per_second": {"about": "At 25, 100, 250 and 400 °C, for crossing one copy of that saddle from the site that its barrier counts from, by transition-state theory with no tunnelling or recrossing. Every method takes RPBE's prefactors, which treat the adatom alone, on a held slab, as a quantum harmonic oscillator. The prefactors haven't been checked against measurements, and an error of 0.1 eV in a barrier changes a rate 49-fold at 25 °C and 5.6-fold at 400 °C.", "hopping on the terrace": {"prefactor": "3.5e12, 3.5e12, 3.5e12, 3.5e12 (from vibrations of 3.9, 3.9 and 5.8 THz at the site, and 3.9 and 6.5 THz across the saddle)", "RPBE": "7.3e0, 1.6e3, 7.7e5, 2.3e7", "r²SCAN+rVV10": "6.7e1, 9.5e3, 2.7e6, 6.2e7"}, "hopping along the step's foot": {"prefactor": "4.2e12, 4.1e12, 4.1e12, 4.1e12 (from vibrations of 3.7, 4.2 and 5.7 THz at the site, and 3.5 and 6.1 THz across the saddle)", "RPBE": "5.7e6, 8.5e7, 1.9e9, 1.0e10", "r²SCAN+rVV10": "5.7e6, 8.5e7, 1.9e9, 1.0e10"}, "descending by a hop": {"prefactor": "4.3e12, 4.2e12, 4.2e12, 4.2e12 (from vibrations of 3.7, 3.7 and 6.1 THz at the site, and 3.8 and 5.3 THz across the saddle)", "RPBE": "4.8e-6, 1.9e-2, 2.5e2, 4.7e4", "r²SCAN+rVV10": "2.2e-3, 2.6e0, 8.2e3, 7.1e5"}, "descending by exchange": {"prefactor": "3.5e12, 3.5e12, 3.5e12, 3.5e12 (assumed to be that for hopping on the terrace, so these rates may be tenfold off or more)", "RPBE": "2.7e-1, 1.2e2, 1.2e5, 5.4e6", "r²SCAN+rVV10": "1.2e0, 3.9e2, 2.8e5, 1.1e7"}}, "sites_and_saddles_in_RPBE": {"terrace site": {"nearest_neighbours_A": "1 Co at 2.34, 3 Co at 2.35", "distance_beyond_the_edge's_row_A": -3.72, "height_over_the_edge's_row_A": 1.58, "most_displaced_atom_of_the_slab": "Co, by 0.05 Å", "adatom's_Bader_charge_e": -0.03, "adatom's_Hirshfeld_moment_muB_along_the_top_layer's": 2.11, "change_in_the_work_function_eV": -0.16, "atoms_around_the_adatom_A": "Co 0.00 0.00 0.00; Co 1.28 -1.04 -1.67; Co -1.28 1.49 -1.29; Co -1.28 -1.04 -1.67; Co 1.28 1.49 -1.29; Co 0.00 0.49 -3.20; Co 0.00 2.97 -2.82; Co 0.00 -1.99 -3.59; Co -2.51 0.49 -3.22; Co 2.51 0.49 -3.22"}, "saddle on the terrace": {"energy_over_the_terrace_site_eV": 0.691, "nearest_neighbours_A": "2 Co at 2.22", "distance_beyond_the_edge's_row_A": -3.72, "height_over_the_edge's_row_A": 1.79, "most_displaced_atom_of_the_slab": "Co, by 0.08 Å", "adatom's_Bader_charge_e": 0.04, "adatom's_Hirshfeld_moment_muB_along_the_top_layer's": 2.19, "change_in_the_work_function_eV": -0.25, "adatom's_rough_share_of_the_motion_along_the_path": 0.93, "atoms_around_the_adatom_A": "Co 0.00 0.00 0.00; Co 0.00 -1.01 -1.97; Co 0.00 1.56 -1.58; Co -2.47 1.48 -1.49; Co 2.48 1.48 -1.49; Co 2.48 -0.98 -1.87; Co -2.48 -0.97 -1.87; Co 1.27 0.52 -3.45; Co -1.27 0.53 -3.45; Co 0.00 3.95 -1.20; Co 0.00 -3.47 -2.32"}, "site at the brink": {"energy_over_the_terrace_site_eV": 0.041, "nearest_neighbours_A": "2 Co at 2.35, 2 Co at 2.36", "distance_beyond_the_edge's_row_A": -1.21, "height_over_the_edge's_row_A": 1.61, "most_displaced_atom_of_the_slab": "Co, by 0.04 Å", "adatom's_Bader_charge_e": -0.02, "adatom's_Hirshfeld_moment_muB_along_the_top_layer's": 2.1, "change_in_the_work_function_eV": -0.18, "atoms_around_the_adatom_A": "Co 0.00 0.00 0.00; Co 1.27 -1.00 -1.70; Co -1.27 -1.00 -1.70; Co 1.26 1.44 -1.38; Co -1.26 1.43 -1.38; Co 0.00 0.50 -3.24; Co 0.00 3.01 -2.81; Co 2.51 0.49 -3.24; Co -2.52 0.49 -3.24; Co 0.00 -1.98 -3.63"}, "saddle of the descent by a hop": {"energy_over_the_terrace_site_eV": 1.103, "nearest_neighbours_A": "2 Co at 2.22", "distance_beyond_the_edge's_row_A": 0.58, "height_over_the_edge's_row_A": 1.7, "most_displaced_atom_of_the_slab": "Co, by 0.06 Å", "adatom's_Bader_charge_e": 0.04, "adatom's_Hirshfeld_moment_muB_along_the_top_layer's": 2.19, "change_in_the_work_function_eV": -0.27, "adatom's_rough_share_of_the_motion_along_the_path": 0.95, "atoms_around_the_adatom_A": "Co 0.00 0.00 0.00; Co 1.29 -0.31 -1.78; Co -1.29 -0.31 -1.78; Co 0.00 1.28 -3.14; Co -1.26 -2.74 -2.10; Co 1.26 -2.75 -2.10; Co 0.00 -1.26 -3.62; Co -3.76 -0.32 -1.77; Co 3.76 -0.32 -1.77"}, "saddle of the descent by exchange": {"energy_over_the_terrace_site_eV": 0.817, "nearest_neighbours_A": "2 Co at 2.24, 1 Co at 2.34, 1 Co at 2.51, 1 Co at 2.58", "distance_beyond_the_edge's_row_A": -0.93, "height_over_the_edge's_row_A": 0.92, "most_displaced_atom_of_the_slab": "Co, by 1.05 Å, with its neighbours 1 Co at 2.24, 1 Co at 2.29, 1 Co at 2.31, 1 Co at 2.55 Å", "adatom's_Bader_charge_e": -0.04, "adatom's_Hirshfeld_moment_muB_along_the_top_layer's": 1.96, "change_in_the_work_function_eV": -0.01, "adatom's_rough_share_of_the_motion_along_the_path": 0.47, "atoms_around_the_adatom_A": "Co 0.00 0.00 0.00; Co -0.82 -1.76 -1.11; Co -0.72 2.06 -0.48; Co 1.92 1.13 -0.74; Co 1.82 -1.38 -1.06; Co 0.55 0.10 -2.52; Co -1.86 0.12 -2.51; Co -3.07 1.12 -0.75; Co 0.66 2.59 -2.26; Co -3.22 -1.35 -1.09; Co 0.59 -2.39 -2.99; Co -1.97 2.66 -2.30; Co 3.11 0.11 -2.58"}, "site at the step's foot": {"energy_over_the_terrace_site_eV": -0.285, "nearest_neighbours_A": "2 Co at 2.35, 2 Co at 2.38, 1 Co at 2.53", "distance_beyond_the_edge's_row_A": 2.56, "height_over_the_edge's_row_A": -0.12, "most_displaced_atom_of_the_slab": "Co, by 0.06 Å", "adatom's_Bader_charge_e": 0.02, "adatom's_Hirshfeld_moment_muB_along_the_top_layer's": 2.05, "change_in_the_work_function_eV": -0.07, "atoms_around_the_adatom_A": "Co 0.00 0.00 0.00; Co 1.29 -0.99 -1.69; Co -1.30 -0.99 -1.69; Co -1.27 1.50 -1.35; Co 1.27 1.50 -1.35; Co 0.00 -2.51 -0.26; Co 0.00 0.52 -3.28; Co 2.52 -2.55 -0.26; Co -2.52 -2.55 -0.26; Co 0.00 -1.95 -3.66; Co 0.00 2.99 -2.88; Co 2.51 0.51 -3.29; Co -2.51 0.51 -3.29"}, "saddle along the step's foot": {"energy_over_the_terrace_site_eV": 0.062, "nearest_neighbours_A": "1 Co at 2.22, 1 Co at 2.43, 1 Co at 2.46, 1 Co at 2.47", "distance_beyond_the_edge's_row_A": 2.13, "height_over_the_edge's_row_A": 0.2, "most_displaced_atom_of_the_slab": "Co, by 0.20 Å", "adatom's_Bader_charge_e": 0.04, "adatom's_Hirshfeld_moment_muB_along_the_top_layer's": 2.08, "change_in_the_work_function_eV": -0.05, "adatom's_rough_share_of_the_motion_along_the_path": 0.84, "atoms_around_the_adatom_A": "Co 0.00 0.00 0.00; Co -0.05 -0.55 -2.15; Co 1.23 -2.03 -0.50; Co -0.05 1.87 -1.60; Co -1.30 -2.03 -0.50; Co 2.45 -0.47 -1.89; Co -2.54 -0.48 -1.90; Co 2.45 1.99 -1.62; Co -2.55 1.99 -1.63; Co -0.05 -3.03 -2.36; Co 1.22 1.00 -3.55; Co -1.32 1.00 -3.55"}}, "clean_surface": {"work_function_eV": {"RPBE": 4.29, "r²SCAN+rVV10": 4.43}, "largest_Hirshfeld_moment_of_an_atom_muB": {"RPBE": 1.94, "r²SCAN+rVV10": 1.98}}, "free_atom": {"moment_muB": {"RPBE": 3.0, "r²SCAN+rVV10": 3.0}}, "run_times": ["r²SCAN+rVV10 relaxation of a bulk metal in the DFT code (1 atoms): 13 s on 8 vCPUs (AMD EPYC).", "r²SCAN+rVV10 relaxation of a clean slab (80 atoms): 1,008 s on 16 vCPUs (AMD EPYC).", "RPBE relaxation of a bulk metal in the DFT code (1 atoms): 6 s on 8 vCPUs (AMD EPYC).", "RPBE relaxation of a clean slab, 2 runs (80 atoms): 89 to 420 s each on 16 vCPUs (AMD EPYC, Intel Xeon).", "search for sites and paths on the learned potential PET-OMat-S v1.0.0 (81 atoms): 135 s on 8 vCPUs (Intel Xeon).", "RPBE single points that steer the search in the DFT code, 7 runs (81 atoms): 67 to 330 s each on 16 vCPUs (AMD EPYC, AMD EPYC 9755, Intel Xeon 6975P-C).", "search for sites and paths on the learned potential PET-OMat-S v1.0.0, corrected to the DFT points so far, 3 runs (81 atoms): 139 to 324 s each on 8 vCPUs (AMD EPYC).", "RPBE points that settle a minimum, and its search for lower states, in the DFT code, 4 runs (81 atoms): 317 to 545 s each on 16 vCPUs (AMD EPYC, Intel Xeon).", "RPBE points that settle a saddle, and its search for lower states, in the DFT code, 4 runs (81 atoms): 397 to 1,307 s each on 16 vCPUs (AMD EPYC, Intel Xeon).", "RPBE single point of a clean slab, with the search for lower states, in the DFT code (80 atoms): 527 s on 16 vCPUs (Intel Xeon).", "RPBE states of a free atom in the DFT code (1 atoms): 30 s on 8 vCPUs (AMD EPYC).", "RPBE single points for the adatom's vibrations in the DFT code, 6 runs (81 atoms): 344 to 1,279 s each on 16 vCPUs (AMD EPYC, Intel Xeon).", "r²SCAN+rVV10 single point of a clean slab, with the search for lower states, in the DFT code (80 atoms): 1,203 s on 16 vCPUs (AMD EPYC 9755).", "r²SCAN+rVV10 states of a free atom in the DFT code (1 atoms): 152 s on 8 vCPUs (AMD EPYC).", "r²SCAN+rVV10 points that settle a minimum, and its search for lower states, in the DFT code, 3 runs (81 atoms): 1,557 to 1,629 s each on 16 vCPUs (AMD EPYC, Intel Xeon).", "r²SCAN+rVV10 points that settle a saddle, and its search for lower states, in the DFT code, 4 runs (81 atoms): 1,205 to 6,782 s each on 16 vCPUs (AMD EPYC, Intel Xeon)."]}